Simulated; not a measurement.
{"formula": "CsIOF4", "space_group": "Pnma", "property": "lattice thermal conductivity", "of": {"temperature_K": 300}, "method": {"name": "the phonons' Boltzmann equation with three-phonon, four-phonon and isotope scattering, and wave-like tunnelling between branches, on forces from r²SCAN", "program": "The DFT code, phono3py 4.13 and FourPhonon 1.3, with our own scripts for the force constants", "known_error": "In our tests near 300 K, some in PBEsol, crystals that were too anharmonic for this method or had imaginary modes came out at 0.3 to 4 times the measured value."}, "notes": ["An element's sites are numbered in the order in which the structure lists them.", "Wavevectors q are in the reciprocal axes of the conventional cell.", "The values leave out spin–orbit coupling.", "The remaining notes are on the crystal's structure and ground state.", "The gap of a halide in r²SCAN is typically 25 to 35% too narrow, by our tests.", "With spin–orbit coupling a gap in r²SCAN is usually too narrow, so it needn't be nearer the real one than the gap without."], "caution": "Some of these results are doubtful; see the notes after them.", "structure": {"cell": {"a": 6.166, "b": 6.057, "c": 15.399}, "sites": [["Cs", "4c", 0.2147, 0.25, 0.102], ["I", "4c", 0.2278, 0.25, 0.8378], ["O", "4c", 0.4877, 0.25, 0.6012], ["F", "8d", 0.098, 0.0162, 0.7613], ["F", "8d", 0.1529, 0.5207, 0.4159]], "relaxed_in": "r²SCAN", "starting_structure": "a measured one from the Crystallography Open Database"}, "values": {"conductivity_W_per_m_K": null}, "ground_state": {"method": "r²SCAN", "program": "dft", "energy_above_hull_meV_per_atom": 0, "magnetic_order": "none"}, "notes_on_the_results": {"notes": ["The conductivity isn't settled, since at 300 K the calculated widths of its phonons are on average 19.5% of their frequencies, counting none as over 100%, and we trust this perturbation theory only up to 8%. Without four-phonon scattering, whose calculated rates are unsure once they are so high, the mean width would be 6.6%. The fitted force constants give no imaginary phonon.", "The solution itself came to 0.43 W/(m K), as a mean over directions. That and the figures below may be far off, and count as no values. In our tests, crystals that were too anharmonic mostly came out at 0.4 to 0.9 times their measured conductivities, but CuI at 4 times. The force constants were fitted to the forces in 50 randomly displaced supercells, with Born charges found by perturbation theory with r²SCAN.", "By direction, the solution came to 0.43 W/(m K) along a, 0.46 along b and 0.41 along c.", "The heat capacity is 1.73 MJ/(m³ K). In displacements as large as classical thermal motion's, the cubic forces are 18% of the harmonic ones. The strongest bonds set that figure, which says little of a loosely held atom. Over all the modes, most of which carry little heat, the phonons' widths are on average 19.5% of their frequencies, and would be 6.6% without four-phonon scattering. Four-phonon collisions make 35% of the scattering of those that carry the heat.", "Half of the heat is carried by phonons below 23 cm⁻¹, and nine tenths below 422, in a spectrum that reaches 900 and whose widest gap runs from 551 to 888. Half is carried by free paths of over 3.1 nm, in modes that hold 0.94% of the heat capacity. Half is carried by phonons that are faster than 1.2 km/s, and half by those that live longer than 2.5 ps. These medians follow whichever modes still carry the heat, so more scattering can raise them.", "By frequency, in steps of 50 cm⁻¹ from zero, the shares of the heat are 78, 4, 0, 1, 1, 5, 0, 1, 3 and 5%, with 3% above 500. By branch, counted from the lowest at each wavevector, the first 6 carry 22, 18, 12, 7, 14 and 1%, and the other 78 together 26%.", "These are the 8 modes with the largest shares of the heat on this mesh of 189 wavevectors, each with its number of equivalent wavevectors, its frequency, speed and lifetime, and their joint share: branch 3 at q = (0, 1/9, 0), ×2, 13 cm⁻¹, 2.1 km/s, 17 ps, 5.0%; branch 2 at q = (0, 0, 1/3), ×2, 9 cm⁻¹, 1.1 km/s, 27 ps, 3.2%; branch 5 at q = (0, 0, 1/3), ×2, 19 cm⁻¹, 2.5 km/s, 5.4 ps, 3.2%; branch 1 at q = (1/7, 1/9, 0), ×4, 11 cm⁻¹, 1.2 km/s, 15 ps, 3.1%; branch 5 at q = (1/7, 0, 1/3), ×4, 24 cm⁻¹, 2.1 km/s, 4.4 ps, 3.1%; branch 5 at q = (0, 1/9, 1/3), ×4, 22 cm⁻¹, 2.2 km/s, 4.4 ps, 3.0%; branch 2 at q = (0, 1/9, 0), ×2, 8 cm⁻¹, 1.3 km/s, 24 ps, 2.6%; branch 1 at q = (1/7, 0, 0), ×2, 9 cm⁻¹, 1.2 km/s, 18 ps, 2.6%. The modes nearest Γ also stand for the longer waves that the mesh misses, so their shares, and those of the lowest frequencies, depend on the mesh. The four-phonon rates are sampled at random, so the lifetime and share of a mode that is scattered mostly that way can be far off.", "It would be 32% higher without four-phonon scattering, the same with one isotope of each element, and the same by relaxation times, which treat every collision as resisting the flow. Tunnelling between modes gives 61% of it, or 0.26 W/(m K), which is left out of the shares of the heat above. Our own correction for the longest sound waves, which phono3py's mesh samples poorly, gives 6% of the conductivity. In grains of 100 nm, whose walls scatter every phonon, it is 0.42 W/(m K), or 98% as much. That includes 0.26 W/(m K) of tunnelling, which was calculated again with the walls' scattering added to the modes' widths. Of the heat in those grains, tunnelling aside, half is carried below 24 cm⁻¹ and nine tenths below 430, and the lowest three branches carry 49%. With tunnelling, the conductivity within such a grain is 0.42 W/(m K) along a, 0.45 along b and 0.39 along c. Tunnelling isn't calculated again for the mean values without four-phonon scattering and with one isotope of each element, but is held at 0.26 W/(m K).", "By the fitted force constants, the lowest optical mode at Γ is 18 cm⁻¹, moving the atoms mostly along b, with 40% of its kinetic energy on I, 32% on Cs and 24% on F (14% on F1); and the lowest mode of the waves that double the cell, at q = (0, 0, 1/2), is 12 cm⁻¹, moving the atoms mostly along b, with 37% of its kinetic energy on I, 36% on Cs and 22% on F (12% on F1 and 11% on F2). Under 40 cm⁻¹ the fit can be off by tens of cm⁻¹, and can hide a weak instability. A mode can be low because its atoms are heavy, so these shares needn't show which atom is held most loosely.", "At 300 K its phonons are strongly damped. Heat then also shifts their frequencies, which is left out, and can change the value by a third or more.", "A separate calculation of its harmonic spectrum, by frozen waves, found no imaginary mode at its own wavevectors."]}, "run_times": {"this_property": ["Drawing of randomly displaced supercells: 3 s on 4 vCPUs (AMD EPYC).", "r²SCAN single point, 54 runs: from 8 s (84 atoms, 2 k-points) to 34 s (140 atoms, 4 k-points) on 16 vCPUs (AMD EPYC), summing to 16 min.", "r²SCAN DFPT permittivity and Born charges with their ground state (28 atoms, 18 k-points, further k-points of its own for the field's response): 21 s on 16 vCPUs (AMD EPYC).", "phono3py and FourPhonon, phonon Boltzmann transport with three-phonon scattering and randomly sampled four-phonon processes, after a fit of force constants to given forces (28 atoms, 189 three-phonon q-points): 8.0 min on 16 vCPUs (AMD EPYC).", "Together these used 6.4 vCPU-hours."]}}